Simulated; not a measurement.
{"formula": "BaIn4Sn2", "space_group": "P4_2/mnm", "property": "electric field gradients and quadrupole couplings", "method": {"name": "r²SCAN", "program": "dft", "known_error": "In our tests on 74 crystals, 83 quadrupole couplings of various elements lay typically 10% from the measured ones, and within 25% four times in five, though small ones can be far off."}, "notes": ["The gradients are for atoms at rest. Vzz is the tensor's principal value of largest size. A coupling is the size of eQVzz/h, for the isotope's tabulated quadrupole moment Q (Stone, IAEA, INDC(NDS)-0833, 2021).", "Spin–orbit coupling is left out, which can move the gradients at and beside In and Sn. In our tests it moved some heavy elements' by next to nothing, and Bi's in Bi₂Se₃ by over half.", "The remaining notes are on the crystal's structure and ground state.", "r²SCAN puts grey tin, the reference for Sn, about 0.1 eV per atom too far below white tin, the metal (against the real difference in Mehl et al., arXiv:2010.07168). So a metal's formation energy can be about 0.1 eV too high for each Sn atom, as our fit to measured intermetallics also finds, with a wide scatter. That changes its energy above the hull only where elemental Sn is a competing phase."], "caution": "Some of these results are doubtful; see the notes after them.", "structure": {"cell": {"a": 9.265, "c": 4.943}, "sites": [["Ba", "2a", 0, 0, 0], ["In", "8i", 0.1524, 0.5839, 0], ["Sn", "4f", 0.2831, 0.2831, 0]], "relaxed_in": "r²SCAN", "starting_structure": "a calculated one from the Alexandria database"}, "values": {"sites": {"Ba": {"Vzz_1e21_V_per_m2": -2.79, "asymmetry": 0.22, "isotope": "137Ba", "quadrupole_coupling_size_MHz": 15.9, "highest_NQR_line_MHz": 8.03}, "In": {"Vzz_1e21_V_per_m2": -2.94, "asymmetry": 0.05, "Vzz_axis": "at right angles to c (towards a neighbouring Sn)", "isotope": "115In", "quadrupole_coupling_size_MHz": 54.9, "highest_NQR_line_MHz": 9.15}, "Sn": {"Vzz_1e21_V_per_m2": -13.7, "asymmetry": 0.02}}}, "ground_state": {"method": "r²SCAN", "program": "dft", "energy_above_hull_meV_per_atom": 85, "magnetic_order": "none"}, "notes_on_the_results": {"notes": ["At In, a coarser mesh of k-points changes the gradient by 6%.", "Among the atoms of In, Vzz lies along 4 different directions.", "By Löwdin's projections, In's p orbital along the axis of Vzz holds 0.61 electrons, and the two across it 0.58 each on average. These counts move charge from anions to cations, so they compare only between sites with like neighbours, and to about 0.03 electron. In our tests an imbalance of under 0.2 electron followed the gradient poorly.", "At Ba and Sn, a coarser mesh of k-points may change the gradient by up to a quarter, or by 0.04 × 10²¹ V/m² where it is small."]}, "run_times": {"this_property": ["r²SCAN single point with electric field gradients (14 atoms, 448 k-points): 19 s on 16 vCPUs (AMD EPYC).", "r²SCAN single point with electric field gradients (14 atoms, 250 k-points): 35 s on 4 vCPUs (Intel Xeon).", "r²SCAN single point (14 atoms, 250 k-points): 61 s on 4 vCPUs (Intel Xeon).", "Together these used 11 vCPU-minutes."]}}